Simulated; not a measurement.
{"formula": "Sr3B2Se6", "space_group": "C2/c", "property": "lattice thermal conductivity", "of": {"temperature_K": 600}, "method": {"name": "the phonons' Boltzmann equation with three-phonon, four-phonon and isotope scattering, and wave-like tunnelling between branches, on forces from r²SCAN+rVV10", "program": "The DFT code, phono3py 4.13 and FourPhonon 1.3, with our own scripts for the force constants", "known_error": "In our test of r²SCAN near 300 K on 7 crystals with such strongly damped phonons, it was typically a factor of 1.4 from the measured value, and mostly too low."}, "notes": ["The crystal is taken as perfectly ordered, and any mixing of its elements on one kind of site, as in a solid solution, would usually lower the conductivity, and greatly if their masses differ widely.", "The conductivity is a mean over directions, for the perfect lattice as it is at 0 K, whether or not that survives to this temperature.", "The force constants were fitted to the forces in 70 randomly displaced supercells, with Born charges found by perturbation theory with r²SCAN.", "The strongest bonds set the cubic forces' share, which says little of a loosely held atom.", "The carriers' medians are weighted by the heat that each mode carries, and that of the free path needn't be the product of the other two. These medians follow whichever modes still carry the heat, so more scattering can raise them.", "Branches are counted from the lowest at each wavevector.", "The phonons' mesh has 270 wavevectors, and a listed mode's share of the heat is that of all its equivalent wavevectors together. The modes nearest Γ also stand for the longer waves that the mesh misses, so their shares, and those of the lowest frequencies, depend on the mesh.", "Tunnelling between branches is in the conductivity, and is left out of the shares of the heat and of the medians.", "An element's sites are numbered in the order in which the structure lists them.", "Wavevectors q are in the reciprocal axes of the conventional cell.", "The remaining notes are on the crystal's structure and ground state.", "The gap in r²SCAN+rVV10 is typically 20 to 30% too narrow, by our tests."], "caution": "Some of these results are doubtful; see the notes after them.", "values": {"conductivity_W_per_m_K": 0.69, "conductivity_by_axis_W_per_m_K": {"a": 0.74, "b": 0.69, "c": 0.61}, "principal_conductivities_W_per_m_K": [0.61, 0.69, 0.76], "isotopically_pure_conductivity_W_per_m_K": 0.69, "conductivity_in_100_nm_grains_W_per_m_K": 0.62, "conductivity_by_axis_within_one_100_nm_grain_W_per_m_K": {"a": 0.67, "b": 0.62, "c": 0.55}, "frequency_below_which_heat_is_carried_in_100_nm_grains_cm-1": {"50%": 40, "90%": 86}, "percent_of_heat_by_the_lowest_three_branches_in_100_nm_grains": 55, "lattice_thermal_diffusivity_mm2_per_s": 0.45, "isochoric_heat_capacity_MJ_per_m3_K": 1.53, "heat_carriers": {"median_free_path_nm": 8.0, "median_speed_km_per_s": 2.1, "median_lifetime_ps": 3.6, "percent_of_heat_capacity_that_carries_half_the_heat": 0.77}, "frequency_below_which_heat_is_carried_cm-1": {"50%": 36, "90%": 81}, "percent_of_heat_by_frequency_cm-1": {"0 to 20": 15, "20 to 40": 40, "40 to 60": 25, "60 to 80": 9, "80 to 100": 5, "100 to 120": 2, "over 120": 4}, "percent_of_heat_by_branch": {"1": 14, "2": 28, "3": 18, "4": 8, "5": 10, "6": 2, "7 to 66": 20}, "modes_that_carry_the_most_heat": [{"branch": 3, "at": "q = (0, 1/9, 0)", "equivalent_wavevectors": 2, "frequency_cm-1": 22, "speed_km_per_s": 4.0, "lifetime_ps": 17, "percent_of_heat": 4.5}, {"branch": 2, "at": "q = (0, 0, 1/3)", "equivalent_wavevectors": 2, "frequency_cm-1": 17, "speed_km_per_s": 2.4, "lifetime_ps": 28, "percent_of_heat": 3.9}, {"branch": 2, "at": "q = (1/5, 1/9, 0)", "equivalent_wavevectors": 4, "frequency_cm-1": 21, "speed_km_per_s": 2.4, "lifetime_ps": 19, "percent_of_heat": 3.8}, {"branch": 3, "at": "q = (1/5, 0, 0)", "equivalent_wavevectors": 2, "frequency_cm-1": 24, "speed_km_per_s": 3.7, "lifetime_ps": 11, "percent_of_heat": 3.1}, {"branch": 2, "at": "q = (0, 1/9, 1/3)", "equivalent_wavevectors": 4, "frequency_cm-1": 21, "speed_km_per_s": 2.5, "lifetime_ps": 11, "percent_of_heat": 2.7}, {"branch": 3, "at": "q = (1/5, 1/9, 0)", "equivalent_wavevectors": 4, "frequency_cm-1": 31, "speed_km_per_s": 3.5, "lifetime_ps": 5.6, "percent_of_heat": 2.4}, {"branch": 2, "at": "q = (1/5, 0, 0)", "equivalent_wavevectors": 2, "frequency_cm-1": 15, "speed_km_per_s": 2.6, "lifetime_ps": 15, "percent_of_heat": 2.2}, {"branch": 5, "at": "q = (1/5, 0, 1/3)", "equivalent_wavevectors": 2, "frequency_cm-1": 41, "speed_km_per_s": 3.6, "lifetime_ps": 7.8, "percent_of_heat": 1.7}], "heat_capacity_weighted_anharmonic_linewidth_percent_of_frequency": 5.5, "cubic_forces_at_classical_thermal_displacements_percent_of_harmonic": 26, "four_phonon_percent_of_heat_carrying_phonons_scattering": 12, "tunnelling_percent_of_conductivity": 31}, "structure": {"cell": {"a": 10.536, "b": 6.936, "c": 16.098, "beta": 102.89}, "sites": [["Sr", "4e", 0, 0.0246, 0.25], ["Sr", "8f", 0.162, 0.4842, 0.5865], ["B", "8f", 0.1379, 0.3873, 0.8654], ["Se", "8f", 0.0717, 0.1884, 0.9328], ["Se", "8f", 0.1108, 0.3428, 0.3935], ["Se", "8f", 0.2229, 0.2946, 0.7773]], "relaxed_in": "r²SCAN+rVV10", "starting_structure": "a guess, made by putting other elements into another crystal's structure, and relaxing or resizing it with learned potentials"}, "ground_state": {"method": "r²SCAN+rVV10", "program": "dft", "energy_above_hull_meV_per_atom": 16, "magnetic_order": "none"}, "notes_on_the_results": {"notes": ["The direction of the lowest principal value lies 8° from c.", "The conductivity would be 11% higher without four-phonon scattering, and unchanged in the relaxation-time approximation.", "Our own correction for the longest sound waves, which phono3py's mesh samples poorly, gives 10% of the conductivity.", "The grains' walls are taken to scatter every phonon. The conductivity in grains includes 0.21 W/(m K) of tunnelling, which was calculated again with the walls' scattering added to the modes' widths. The values by axis within one grain include tunnelling.", "Tunnelling isn't calculated again for the mean values without four-phonon scattering and with one isotope of each element, but is held at 0.21 W/(m K).", "By the fitted force constants, the lowest optical mode at Γ is 33 cm⁻¹, moving the atoms mostly along b, with 65% of its kinetic energy on Se (26% on Se3 and 20% on Se2) and 32% on Sr (17% on Sr2 and 15% on Sr1); and the lowest mode of the waves that double the cell, at q = (0, 0, 1/2), is 20 cm⁻¹, moving the atoms mostly along b, with 63% of its kinetic energy on Se (23% on Se3 and 21% on Se1) and 34% on Sr (21% on Sr2 and 12% on Sr1). Under 40 cm⁻¹ the fit can be off by tens of cm⁻¹, and can hide a weak instability. A mode can be low because its atoms are heavy, so these shares needn't show which atom is held most loosely.", "At 600 K its phonons are strongly damped. Heat then also shifts their frequencies, which is left out, and can change the value by a third or more.", "A separate calculation of its harmonic spectrum, by frozen waves, found no imaginary mode at its own wavevectors."]}, "run_times": {"this_property": ["Drawing of randomly displaced supercells: 2 s on 4 vCPUs (AMD EPYC).", "r²SCAN+rVV10 single point, 74 runs: from 9 s (66 atoms, 3 k-points) to 74 s (110 atoms, 3 k-points) on 16 vCPUs, summing to 41 min.", "r²SCAN DFPT permittivity and Born charges with their ground state (22 atoms, 30 k-points, further k-points of its own for the field's response): 51 s on 16 vCPUs (Intel Xeon).", "phono3py and FourPhonon, phonon Boltzmann transport with three-phonon scattering and randomly sampled four-phonon processes, after a fit of force constants to given forces (22 atoms, 270 three-phonon q-points): 6.4 min on 16 vCPUs (AMD EPYC).", "Together these used 13 vCPU-hours."]}}